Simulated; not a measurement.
{"formula": "Cu2Au5In", "space_group": "I4/mmm", "property": "relaxed structure and formation energy", "method": {"name": "r²SCAN", "program": "dft", "known_error": "On alloys and other crystals with few anions or none in our tests, it missed measured formation enthalpies by 0.05 eV per atom and volumes by 1.5% on average. Its competing phases and elements may have used any of our builds. Put on one zero, their energies agreed within 0.13 meV per atom in nine of ten, but about one magnetic run in fifty ended in another state."}, "notes": ["A learned potential took the relaxation's first steps, and DFT finished it. No distortion of lower symmetry was looked for, except any that an order of spins or orbitals brings, so the crystal may be unstable against one.", "The values with spin–orbit coupling rest on a further run, with no atom moved. All the others leave it out.", "The hull is built from a list of measured and predicted phases of these elements, in the same method. Most of those were relaxed by a learned potential and then loosely by DFT, which in a few left the potential's cell as it was.", "In our tests the cohesive energies of 22 transition metals missed by 0.4 eV per atom on average, and a compound carries its elements' errors in proportion.", "The states at the Fermi level are averaged over about 0.1 eV.", "A label such as Au1 counts that element's sites, in the structure's order.", "The formation energy is relative to fcc Cu, fcc Au and tetragonal In.", "Our list of phases has no other structure of this formula, so none was compared."], "values": {"formation_energy_eV_per_atom": -0.055, "energy_above_hull_meV_per_atom": 49, "cohesive_energy_eV_per_atom": 3.47, "band_gap_eV": 0.0, "states_at_fermi_level_per_eV_per_atom": 0.28, "unenhanced_sommerfeld_coefficient_mJ_per_K2_per_mol_of_atoms": 0.66, "density_g_per_cm3": 15.37, "volume_Å3_per_atom": 16.57, "magnetic_order": "none", "formation_energy_with_spin_orbit_eV_per_atom": -0.062, "band_gap_with_spin_orbit_eV": 0.0, "states_at_fermi_level_with_spin_orbit_per_eV_per_atom": 0.3, "dimensions_of_bonding": 3, "is_polar": false, "nearest_neighbours_Å": {"Au–Au": 2.86, "Au–In": 2.86, "Cu–Au": 2.86}, "neighbours": {"Cu": "10 Au (8 at 2.86 and 2 at 2.87 Å) and 2 In at 2.87 Å [cuboctahedron]", "Au1": "8 Au at 2.86 Å and 4 Cu at 2.87 Å [cuboctahedron]", "Au2": "4 Cu at 2.86 Å, 6 Au (2 at 2.86 and 4 at 2.87 Å) and 2 In at 2.86 Å [cuboctahedron]", "In": "8 Au at 2.86 Å and 4 Cu at 2.87 Å [cuboctahedron]"}, "lowest_mixture_of_other_formulas": [{"formula": "CuAu2", "space_group": "I4/mmm", "share_of_atoms": 0.75, "formation_energy_eV_per_atom": -0.046, "structure_is_from": "Alexandria"}, {"formula": "AuIn", "space_group": "Cmcm", "share_of_atoms": 0.25, "formation_energy_eV_per_atom": -0.28, "structure_is_from": "our own calculations"}], "energy_above_that_mixture_meV_per_atom": 49}, "structure": {"cell": {"a": 5.731, "c": 8.07}, "sites": [["Cu", "4c", 0, 0.5, 0], ["Au", "2a", 0, 0, 0], ["Au", "8f", 0.25, 0.25, 0.25], ["In", "2b", 0, 0, 0.5]], "relaxed_in": "r²SCAN", "before_relaxation": {"source": "a calculated one from the Alexandria database", "space_group": "I4/mmm", "cell": {"a": 5.883, "c": 7.954}, "sites": [["Cu", "4c", 0, 0.5, 0], ["Au", "2a", 0, 0, 0], ["Au", "8f", 0.25, 0.25, 0.25], ["In", "2b", 0, 0, 0.5]]}}, "notes_on_the_results": {"notes": ["The relaxed crystal is itself among the listed phases, one from Alexandria.", "No lower state came from starting with parallel spins.", "Its electrons could fill whole bands, but these overlap the next by at least 1.94 eV."]}, "run_times": {"relaxation_and_ground_state": ["The learned potential PET-MAD, first guess at the structure, which DFT may not use (8 atoms): 12 s on 4 vCPUs (Intel Xeon).", "r²SCAN single point, 4 runs (8 atoms): from 10 s (6×6×6 k-mesh, spin-polarised, light settings) to 23 s (6×6×6 k-mesh, light settings) on 4 vCPUs, summing to 63 s.", "r²SCAN single point (8 atoms, 9×9×9 k-mesh): 8 s on 16 vCPUs (Intel Xeon).", "r²SCAN relaxation (8 atoms, 7×7×7 k-mesh, 6 steps): 56 s on 4 vCPUs (AMD EPYC 7R43).", "r²SCAN relaxation (8 atoms, 9×9×9 k-mesh, 5 steps): 4 s on one H100 GPU.", "r²SCAN single point with band energies (8 atoms, 7×7×7 k-mesh, bands at 150 k-points): 19 s on 4 vCPUs (Intel Xeon 6975P-C).", "r²SCAN single point with density of states (8 atoms, 5×5×5 k-mesh, 10×10×10 k-mesh for the density of states): 8 s on 4 vCPUs (Intel Xeon 6975P-C).", "r²SCAN+SOC single point with density of states (8 atoms, 5×5×5 k-mesh, 10×10×10 k-mesh for the density of states): 22 s on 16 vCPUs (Intel Xeon).", "Together these used 19 vCPU-minutes and 4 s of an H100."]}}